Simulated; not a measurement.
{"formula": "CrSnRuO6", "space_group": "P4_2nm", "property": "band gap", "method": {"name": "HSE06, without phonons or spin–orbit coupling", "program": "dft", "known_error": "In our tests on 44 magnetic insulators of 3d metals, HSE06 missed the measured gap, mostly an edge of absorption, by 0.7 eV on average, and was usually too wide."}, "notes": ["The least direct gap is taken within one spin.", "Spin–orbit coupling, which is left out, may change this gap.", "An atomic sphere holds only a third to three quarters of a 4d or 5d ion's spin.", "The remaining notes are on the crystal's structure and ground state.", "The magnetic orders were compared without spin–orbit coupling, which is strong on Ru, and can change which is lowest.", "r²SCAN+U can choose the wrong magnetic order, or give one to a crystal that really has none."], "caution": "Some of these results are doubtful; see the notes after them.", "values": {"band_gap_eV": 1.12, "gap_type": "indirect", "valence_top_at": "M", "conduction_bottom_at": "Γ", "least_direct_gap_eV": 1.24, "least_direct_gap_at": "A", "band_gap_with_spin_orbit_eV": null, "sizes_of_the_largest_moments_within_atomic_spheres_μB": {"Cr": 2.39, "Ru": 1.63, "O": 0.12}}, "structure": {"cell": {"a": 4.614, "c": 9.216}, "sites": [["Cr", "2a", 0, 0, 0], ["Sn", "2a", 0, 0, 0.3306], ["Ru", "2a", 0, 0, 0.6644], ["O", "4c", 0.1857, 0.1857, 0.8306], ["O", "4c", 0.1974, 0.1974, 0.506], ["O", "4c", 0.199, 0.199, 0.1598]], "relaxed_in": "r²SCAN+U (U = 1 eV on Cr)", "starting_structure": "a calculated one from the Alexandria database"}, "ground_state": {"method": "r²SCAN+U", "program": "dft", "energy_above_hull_meV_per_atom": 39, "band_gap_eV": 0.07, "band_gap_with_spin_orbit_eV": 0.07, "magnetic_order": "ferrimagnetic"}, "notes_on_the_results": {"notes": ["Both edges belong to the spin of the positive moments.", "HSE06 can hold up moments and open a false gap in a compound of a 4d or 5d metal that is really a metal, as many ruthenates and molybdates are.", "HSE06 with spin–orbit coupling isn't set up here for magnets. The change that the coupling makes in r²SCAN+U would leave a gap of 1.12 eV, but what it does to this partly filled shell there needn't hold in HSE06."]}, "run_times": {"this_property": ["HSE06 single point with band energies, 2 runs (18 atoms, 75 k-points, bands at 5 k-points, spin-polarised): 83 s to 1.9 min each on 16 vCPUs (AMD EPYC)."]}}